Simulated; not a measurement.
{"formula": "CsNaU2O7", "space_group": "P4/mmm", "property": "refractive index and optical absorption", "method": {"name": "r²SCAN with spin–orbit coupling, by independent particles, with the shift that would give HSE06's gap without the coupling, and without excitons, local fields or phonons", "program": "dft", "known_error": "In our tests it missed 15 measured gaps of compounds of Tl, Pb or Bi by 0.4 eV on average, mostly too low, and eight refractive indices were 4% too high."}, "notes": ["Each transition is smeared by 0.1 eV, which limits how well an onset is placed.", "The remaining notes are on the crystal's structure and ground state.", "Where empty 5f levels set the gap, that in r²SCAN can be far narrower than a hybrid functional's, and we haven't tested it against measurement.", "With spin–orbit coupling a gap in r²SCAN is usually too narrow, so it needn't be nearer the real one than the gap without."], "caution": "Some of these results are doubtful; see the notes after them.", "structure": {"cell": {"a": 4.237, "c": 10.924}, "sites": [["Cs", "1a", 0, 0, 0], ["Na", "1b", 0, 0, 0.5], ["U", "2h", 0.5, 0.5, 0.3085], ["O", "1d", 0.5, 0.5, 0.5], ["O", "2h", 0.5, 0.5, 0.1363], ["O", "4i", 0, 0.5, 0.325]], "relaxed_in": "r²SCAN", "starting_structure": "a calculated one from the Alexandria database"}, "values": {"refractive_index_at_long_wavelengths": 1.97, "electronic_permittivity": 3.88, "refractive_index_at_589_nm": 2.03, "refractive_index_at_589_nm_by_polarisation": {"across c": 2.04, "along c": 2.02}, "birefringence_at_long_wavelengths": 0.0, "birefringence_at_589_nm": 0.017, "abbe_number": 21, "onset_of_direct_absorption_at_1_per_μm_eV": 3.69, "onset_above_band_gap_eV": 0.67, "onset_of_direct_absorption_at_10_per_μm_eV": 4.2, "direct_absorption_at_589_nm_per_μm": 0, "efficiency_of_an_ideal_solar_cell_0.5_μm_thick_by_direct_absorption_percent": 0.7}, "ground_state": {"method": "r²SCAN", "program": "dft", "energy_above_hull_meV_per_atom": 56, "magnetic_order": "none"}, "notes_on_the_results": {"notes": ["Every transition is moved up by 1.70 eV, which without the coupling would make the least direct gap 3.73 eV, as in HSE06. The coupling narrows r²SCAN's least direct gap by 0.42 eV, to 1.61 eV, which the shift makes 3.31 eV. It narrows r²SCAN's band gap by 0.55 eV, and the same change turns the 3.57 eV in HSE06 into 3.02 eV.", "Direct absorption that is under 1 per μm, but can still matter in a thick piece, begins at the least direct gap of 3.31 eV.", "Some polarisation reaches 1 per μm at 3.63 eV, and at 3.92 eV all of them do, a spread of 0.30 eV. By axis, it is first reached at 3.63 eV across c and 3.92 eV along c.", "Up to 10 eV, the mean ε₂, smoothed by 0.1 eV, has peaks of 3.7 at 5.2 eV, 4.5 at 6.4 eV, 3.4 at 7.7 eV and 3.5 at 9.3 eV.", "Sunlight (AM1.5G) offers 1.8 mA/cm² above the band gap of 3.02 eV, of which a film 500 nm thick on a mirror, with no reflection at its front, absorbs 0.3 by direct transitions. With only the radiative loss of a perfect absorber with that gap, a film's efficiency would be 0.7%. That is as uncertain as the absorption near the edge.", "Without the coupling, by the same functional and shift, absorption would reach 1 per μm at 4.37 eV, which is 0.80 eV above its band gap of 3.57 eV; the spread between polarisations would be 0.24 eV; the index at 589 nm would be 2.04; the Abbe number would be 22.2; a film's efficiency would be 0.0%.", "With an empty 5f shell, the real absorption can begin far under HSE06's gap. UO₃'s begins about 1 eV under it (Wei et al., Chem. Sci. 16, 6744, 2025), and uranyl salts absorb from 2.5 eV (Skrodzki et al., Sci. Rep. 8, 11629, 2018), though our HSE06 gives UO₂F₂ a gap of 5.0 eV. The shift exceeds the unshifted direct gap with the coupling, so the strength of the absorption near the edge is uncertain. r²SCAN misplaces the f levels of uranium, so the transitions from or to them are unreliable.", "HSE06's own gap with the coupling is 2.85 eV, where this spectrum takes 3.02."]}, "run_times": {"this_property": ["r²SCAN single point (11 atoms, 64 k-points): 11 s on 4 vCPUs (Intel Xeon).", "HSE06 single point (11 atoms, 64 k-points): 38 s on 16 vCPUs (Intel Xeon).", "r²SCAN+SOC single point with band energies (11 atoms, 64 k-points, with a search for the band edges over many further k-points): 13 s on 16 vCPUs (Intel Xeon).", "r²SCAN+SOC single point with independent-particle optics (11 atoms, 147 k-points, 18,375-point k-mesh for the optics, 128 empty bands): 52 min on 32 vCPUs (Intel Xeon).", "r²SCAN single point with independent-particle optics (11 atoms, 147 k-points, 18,375-point k-mesh for the optics, 108 bands): 53 s on 16 vCPUs (AMD EPYC).", "r²SCAN single point with independent-particle optics (11 atoms, 100 k-points, 50-point k-mesh for the optics, 108 bands, k·p interpolation between the k-points): 75 s on 4 vCPUs (Intel Xeon).", "Together these used 28 vCPU-hours."]}}